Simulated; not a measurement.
{"material": "amorphous SiO₂/largely crystalline HfO₂ with an oxide layer of 50% Ce and 50% Zr", "family": "dipole layers between amorphous silica and largely crystalline hafnia", "design": {"dopant": "Ce", "codopant": "Zr", "share": 50}, "added_cations_1e14_per_cm2": {"Ce": 3.63, "Zr": 3.63}, "method": "Learned potentials made this structure. NEP89 quenched the two films, and PET-MAD relaxed them, and then, with every mass set to 25 u, melted the middle of the stack at 5000 K, held it at 3200 K for 4.5 ps, cooled it to 1400 K in 9 ps and then to 100 K, and relaxed it. r²SCAN at 500 eV (PAW, Γ point, dipole correction) then relaxed it for up to 12 steps, towards 0.12 eV/Å. Atoms tagged 0 stayed where the potentials put them, and those tagged 2 moved as one body. The undoped stacks' and crystalline oxides' values were calculated beforehand in the DFT code, with the same PAW files. A threshold shift is the vacuum step of a blank, which is the same stack with a layer of HfO₂, less this stack's.", "check_against_measurements": "This method missed its check: for six elements, differences between mean shifts were 0.32 V off, where 0.25 was allowed and predicting no change gives 0.44. That supports a large change's direction, and not its size. The other quantities are unchecked. No measured shift was compared for Ce. No measured shift was compared for Zr.", "limits": "There is no silicon channel, gate metal or fixed charge, and the layer was put at the interface by hand. The potentials have no explicit long-range electrostatics. PET-MAD's energies favour large dipoles more than r²SCAN's do, so it probably exaggerates differences between layers. The slab's free faces can set its gap. The melt's height is fixed by an assumed volume for each oxide, which the added thickness mostly repeats.", "note": "This is one small glass. Its step scatters from glass to glass by 0.6 to 1.2 V, depending on the layer, so only the mean of many is a prediction. A state's shares are as the DFT code divides it among the atoms, and another division would give other shares.", "zero_of_the_shifts": "The blank only adds HfO₂ to HfO₂, which should shift nothing, yet its vacuum step lies 0.26 ± 0.05 V from that of the stack with no layer, for an unknown cause. So the zero of these shifts is unsure by about that much, and those from the blank were mostly more negative than the measured ones.", "threshold_shift_of_all_cells_V": {"mean": -0.404, "standard_error": 0.06, "cells": 124, "mean_from_the_stack_with_no_layer": -0.144}, "r2SCAN": {"vacuum_step_hafnia_less_silica_eV": -1.503, "slab_gap_eV": 1.66, "highest_filled_state_shares": {"Si": 0.01, "O": 0.91, "Hf": 0.02, "Ce": 0.06, "Zr": 0.01}, "lowest_empty_state_shares": {"Si": 0.0, "O": 0.03, "Hf": 0.0, "Ce": 0.97, "Zr": 0.0}, "threshold_shift_V": 0.256, "largest_force_left_eV_per_angstrom": 0.119, "dopants": {"Ce": {"effective_coordination_number": 4.3, "oxygen_bond_angstrom": 2.19, "share_of_its_oxygens_on_Si": 0.5, "share_of_its_oxygens_on_Hf": 0.33}, "Zr": {"effective_coordination_number": 5.22, "oxygen_bond_angstrom": 2.068, "share_of_its_oxygens_on_Si": 0.48, "share_of_its_oxygens_on_Hf": 0.48}}, "Si_O_Si_bridges": 37, "oxygens_on_one_Si": 22, "O_O_bonds": 0}, "structure_from_the_learned_potentials": {"cell_angstrom": [10.5, 10.5, 29.0], "elements": "Si O O O O O O Si O Si O O Si O Si Si O O O O O O O Si O Si Si Si O Si O O Si O Si O O O Si Si O O O O O O Si Si O O O O O O Si Si O O O O O Si Si O O O O Si O Si O Si Hf O O Hf O O Hf Hf Hf O O Hf O O Hf O O O O O O Hf Hf O O Hf O O O O O O O O Hf O O Hf O O Hf Hf O O Hf O O O O O O Hf O Hf O O O Hf O O O Hf Hf Hf Hf O O O O O Hf Hf O O O O O O Ce O Ce O O O Zr Zr O Zr O Ce O Ce O O Zr O", "tags": "111010101010111010011001010101100011111010010110000111001101001101000001211112221112221121212212111211121112221221221211222121111212212121212222111111111111111111111111", "positions_angstrom": [[0.404, 2.84, 15.999], [4.581, 0.395, 11.387], [9.278, 6.152, 11.313], [4.388, 4.452, 5.938], [9.914, 5.729, 15.115], [7.135, 4.186, 5.871], [1.727, 1.911, 11.762], [8.097, 5.47, 6.247], [9.564, 3.449, 16.797], [2.338, 1.19, 5.683], [5.757, 8.782, 10.468], [5.652, 2.505, 7.316], [5.389, 7.496, 9.552], [3.831, 7.163, 10.003], [8.935, 4.571, 11.392], [0.326, 8.301, 8.308], [9.883, 8.657, 11.808], [5.387, 7.601, 7.916], [7.51, 8.94, 6.849], [9.728, 1.234, 11.06], [4.372, 1.967, 17.82], [2.685, 3.723, 7.651], [7.8, 0.941, 7.44], [0.432, 2.293, 10.866], [9.202, 10.196, 5.294], [4.461, 3.179, 13.069], [0.176, 9.542, 5.625], [9.97, 6.869, 16.262], [9.549, 5.746, 5.546], [4.731, 1.731, 10.445], [7.948, 4.248, 10.134], [5.148, 8.707, 5.654], [6.307, 1.23, 8.087], [0.181, 9.492, 7.24], [2.427, 7.938, 10.395], [4.06, 1.789, 13.872], [9.685, 7.984, 9.391], [6.671, 6.496, 9.837], [7.307, 5.235, 9.006], [5.132, 10.328, 5.91], [8.308, 4.305, 12.838], [1.743, 5.409, 5.71], [5.978, 4.854, 8.152], [0.26, 0.275, 13.498], [0.517, 6.892, 7.517], [3.535, 1.902, 9.361], [5.594, 5.638, 16.307], [0.481, 6.482, 5.943], [0.49, 7.967, 5.158], [2.345, 2.781, 5.225], [3.814, 0.568, 5.365], [4.969, 8.976, 13.17], [1.742, 8.616, 9.07], [10.385, 3.794, 11.34], [2.765, 4.144, 6.08], [6.256, 7.944, 6.585], [6.153, 1.482, 9.659], [7.668, 2.238, 15.077], [8.501, 5.274, 7.822], [4.821, 2.957, 11.484], [6.557, 0.323, 5.248], [7.849, 10.387, 6.178], [5.634, 9.664, 11.84], [1.217, 6.902, 10.88], [1.267, 0.123, 5.053], [0.953, 2.467, 9.322], [5.297, 0.058, 7.536], [2.272, 2.344, 8.396], [1.971, 1.234, 7.266], [5.749, 4.013, 6.762], [7.004, 6.656, 5.967], [10.148, 7.41, 10.862], [9.966, 2.231, 23.512], [1.631, 0.483, 20.245], [4.673, 4.066, 19.378], [0.81, 5.768, 19.694], [9.531, 9.514, 18.94], [3.568, 3.98, 23.938], [2.126, 7.479, 22.417], [4.717, 5.728, 23.504], [3.164, 3.857, 17.786], [2.29, 6.666, 13.828], [4.46, 4.407, 16.323], [9.964, 5.73, 23.52], [5.966, 5.729, 21.92], [6.008, 0.478, 23.886], [0.655, 2.438, 19.877], [1.879, 4.028, 20.341], [8.817, 7.482, 23.947], [1.941, 9.25, 18.316], [8.82, 0.487, 23.946], [8.747, 10.424, 16.495], [8.818, 3.979, 23.942], [4.715, 9.226, 23.51], [0.691, 9.059, 19.876], [0.716, 9.224, 21.935], [3.167, 4.163, 13.132], [8.41, 3.755, 18.458], [9.98, 7.333, 20.13], [0.759, 3.982, 23.885], [7.145, 7.567, 20.286], [5.538, 6.859, 15.214], [9.986, 4.199, 19.622], [3.244, 9.227, 22.123], [2.002, 7.475, 20.217], [4.674, 7.415, 19.942], [3.333, 7.592, 18.331], [8.495, 2.232, 22.123], [0.76, 0.48, 23.885], [7.381, 7.481, 22.413], [0.649, 1.268, 16.2], [3.568, 7.478, 23.937], [9.967, 9.23, 23.522], [5.905, 5.737, 19.722], [8.494, 9.233, 22.136], [3.24, 5.729, 22.121], [8.204, 0.415, 18.326], [0.723, 2.229, 21.929], [7.013, 2.218, 18.078], [7.051, 0.465, 20.167], [0.714, 5.733, 21.933], [3.247, 2.228, 22.128], [6.009, 3.985, 23.885], [5.685, 2.272, 19.698], [3.569, 0.477, 23.941], [5.735, 9.226, 19.799], [1.961, 2.247, 18.39], [7.693, 5.646, 18.678], [6.996, 4.743, 16.205], [7.382, 0.482, 22.418], [5.291, 6.317, 17.793], [8.493, 5.732, 22.132], [6.008, 7.475, 23.881], [9.096, 10.319, 12.356], [7.379, 3.982, 22.413], [3.13, 0.471, 18.63], [4.715, 2.229, 23.517], [4.421, 9.394, 18.255], [5.969, 2.235, 21.934], [9.429, 1.834, 19.07], [0.758, 7.481, 23.895], [5.969, 9.225, 21.928], [2.13, 3.978, 22.412], [2.132, 0.478, 22.414], [1.738, 3.769, 16.197], [7.098, 3.798, 20.246], [0.352, 8.149, 15.874], [8.727, 9.397, 14.222], [2.429, 5.662, 18.373], [7.092, 10.27, 12.159], [5.688, 2.228, 15.651], [8.432, 7.443, 16.569], [2.529, 0.259, 12.887], [5.833, 0.05, 15.806], [4.462, 0.611, 20.111], [5.716, 3.675, 13.944], [10.472, 10.038, 15.337], [8.412, 4.042, 14.789], [10.415, 3.207, 14.457], [8.521, 7.557, 18.712], [2.456, 9.606, 14.639], [1.349, 4.894, 13.723], [10.301, 6.401, 17.818], [7.095, 9.017, 15.525], [7.064, 9.116, 18.208], [2.58, 9.033, 11.56], [3.631, 7.919, 14.56], [3.239, 7.548, 16.397]]}, "structure_after_r2SCAN": {"cell_angstrom": [10.5, 10.5, 29.0], "elements": "Si O O O O O O Si O Si O O Si O Si Si O O O O O O O Si O Si Si Si O Si O O Si O Si O O O Si Si O O O O O O Si Si O O O O O O Si Si O O O O O Si Si O O O O Si O Si O Si Hf O O Hf O O Hf Hf Hf O O Hf O O Hf O O O O O O Hf Hf O O Hf O O O O O O O O Hf O O Hf O O Hf Hf O O Hf O O O O O O Hf O Hf O O O Hf O O O Hf Hf Hf Hf O O O O O Hf Hf O O O O O O Ce O Ce O O O Zr Zr O Zr O Ce O Ce O O Zr O", "tags": "111010101010111010011001010101100011111010010110000111001101001101000001211112221112221121212212111211121112221221221211222121111212212121212222111111111111111111111111", "positions_angstrom": [[0.298, 2.982, 15.815], [4.552, 0.422, 11.382], [9.255, 6.174, 11.324], [4.388, 4.452, 5.938], [9.772, 5.874, 14.894], [7.135, 4.186, 5.871], [1.672, 2.026, 11.696], [8.097, 5.47, 6.247], [9.449, 3.594, 16.595], [2.338, 1.19, 5.683], [5.679, 8.785, 10.421], [5.652, 2.505, 7.316], [5.362, 7.47, 9.537], [3.812, 7.083, 9.96], [8.867, 4.601, 11.333], [0.326, 8.301, 8.308], [9.969, 8.67, 11.777], [5.387, 7.601, 7.916], [7.51, 8.94, 6.849], [9.716, 1.264, 10.931], [4.203, 2.138, 17.637], [2.685, 3.723, 7.651], [7.8, 0.941, 7.44], [0.384, 2.356, 10.778], [9.202, 10.196, 5.294], [4.303, 3.322, 12.934], [0.176, 9.542, 5.625], [9.816, 7.032, 16.026], [9.549, 5.746, 5.546], [4.713, 1.744, 10.417], [7.915, 4.238, 10.084], [5.148, 8.707, 5.654], [6.307, 1.23, 8.087], [0.181, 9.492, 7.24], [2.44, 7.878, 10.426], [3.891, 1.947, 13.75], [9.665, 7.969, 9.372], [6.666, 6.503, 9.837], [7.298, 5.255, 8.983], [5.132, 10.328, 5.91], [8.178, 4.339, 12.739], [1.743, 5.409, 5.71], [5.978, 4.854, 8.152], [0.176, 0.357, 13.4], [0.517, 6.892, 7.517], [3.501, 1.854, 9.354], [5.474, 5.744, 16.141], [0.481, 6.482, 5.943], [0.49, 7.967, 5.158], [2.345, 2.781, 5.225], [3.814, 0.568, 5.365], [5.169, 9.002, 13.16], [1.713, 8.621, 9.144], [10.322, 3.84, 11.28], [2.765, 4.144, 6.08], [6.256, 7.944, 6.585], [6.141, 1.498, 9.656], [7.506, 2.366, 14.93], [8.501, 5.274, 7.822], [4.751, 3.021, 11.388], [6.557, 0.323, 5.248], [7.849, 10.387, 6.178], [5.642, 9.703, 11.762], [1.204, 6.837, 10.87], [1.267, 0.123, 5.053], [0.917, 2.535, 9.253], [5.297, 0.058, 7.536], [2.272, 2.344, 8.396], [1.971, 1.234, 7.266], [5.749, 4.013, 6.762], [7.004, 6.656, 5.967], [10.152, 7.404, 10.832], [9.784, 2.407, 23.276], [1.46, 0.648, 20.01], [4.512, 4.247, 19.183], [0.634, 5.95, 19.448], [9.373, 9.694, 18.684], [3.386, 4.156, 23.702], [1.943, 7.654, 22.181], [4.534, 5.904, 23.268], [2.985, 4.035, 17.63], [2.107, 6.736, 13.721], [4.326, 4.544, 16.184], [9.782, 5.906, 23.284], [5.784, 5.905, 21.684], [5.826, 0.654, 23.65], [0.469, 2.617, 19.648], [1.715, 4.205, 20.089], [8.634, 7.657, 23.711], [1.766, 9.416, 18.063], [8.637, 0.663, 23.71], [8.515, 10.616, 16.279], [8.635, 4.155, 23.706], [4.532, 9.402, 23.274], [0.522, 9.236, 19.637], [0.533, 9.399, 21.699], [3.022, 4.313, 12.907], [8.226, 3.932, 18.232], [9.811, 7.516, 19.884], [0.577, 4.158, 23.649], [6.973, 7.754, 20.058], [5.448, 6.91, 14.997], [9.828, 4.376, 19.364], [3.061, 9.403, 21.887], [1.828, 7.656, 19.984], [4.495, 7.584, 19.712], [3.171, 7.774, 18.091], [8.313, 2.407, 21.887], [0.577, 0.656, 23.649], [7.199, 7.656, 22.177], [0.533, 1.406, 16.029], [3.385, 7.654, 23.701], [9.784, 9.406, 23.286], [5.748, 5.919, 19.506], [8.312, 9.408, 21.9], [3.058, 5.905, 21.885], [8.018, 0.589, 18.125], [0.54, 2.405, 21.693], [6.83, 2.377, 17.855], [6.871, 0.636, 19.944], [0.532, 5.909, 21.697], [3.064, 2.403, 21.892], [5.826, 4.161, 23.649], [5.506, 2.437, 19.478], [3.386, 0.652, 23.705], [5.561, 9.388, 19.572], [1.782, 2.417, 18.177], [7.554, 5.83, 18.504], [6.885, 4.842, 16.112], [7.2, 0.657, 22.182], [5.179, 6.488, 17.587], [8.311, 5.907, 21.896], [5.825, 7.651, 23.645], [9.084, 10.333, 12.201], [7.197, 4.158, 22.177], [2.958, 0.641, 18.415], [4.532, 2.404, 23.281], [4.249, 9.569, 18.042], [5.786, 2.411, 21.698], [9.236, 2.013, 18.862], [0.576, 7.657, 23.659], [5.786, 9.4, 21.692], [1.948, 4.154, 22.176], [1.949, 0.653, 22.178], [1.619, 3.915, 15.998], [6.938, 3.953, 20.011], [0.225, 8.307, 15.655], [8.578, 9.524, 14.054], [2.254, 5.858, 18.134], [7.102, 10.35, 11.936], [5.505, 2.388, 15.516], [8.282, 7.624, 16.321], [2.43, 0.351, 12.789], [5.644, 0.204, 15.628], [4.281, 0.776, 19.901], [5.53, 3.858, 13.826], [10.225, 10.192, 15.246], [8.292, 4.132, 14.683], [10.297, 3.315, 14.271], [8.353, 7.736, 18.472], [2.57, 9.717, 14.474], [1.15, 5.008, 13.447], [10.13, 6.565, 17.581], [6.857, 9.147, 15.274], [6.89, 9.283, 17.984], [2.714, 8.869, 11.662], [3.567, 7.952, 14.3], [3.188, 7.684, 16.152]]}, "run_times": ["melt and quench of 2 cells with the learned potential PET-MAD, 64 runs (168 atoms): 3,961 to 6,236 s each on 4 vCPUs (AMD EPYC, Intel Xeon).", "r²SCAN relaxation, 126 runs (168 atoms): 419 to 7,261 s each on 16 vCPUs (AMD EPYC, Intel Xeon).", "HSE06 single point, 4 runs (168 atoms): 572 to 2,660 s each on 16 vCPUs (AMD EPYC, Intel Xeon).", "r²SCAN relaxation, with no result as it passed its time limit: 21,604 s on 16 vCPUs (AMD EPYC)."]}